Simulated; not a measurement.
{"kind": "the pinning of a ferroelectric domain wall by a point defect", "material": "AlN", "phase": "wurtzite (P6₃mc), whose non-polar parent has flat hexagonal layers. That phase is assumed, and needn't be the stable one, nor switch in practice", "condition": "on its own relaxed lattice", "wall": "180° wall on (10-10), the zigzag inversion boundary IDB*", "defect": "Cr in place of Al, neutral", "site": "at (0.333, 0.667, 0) of the non-polar parent's cell", "method": "Plane-wave PAW DFT at 0 K, with no applied field and no zero-point energy, in our DFT code, whose builds are named with the runs below. The main method is r²SCAN+rVV10, on whose forces the structures were relaxed. The periodic cell has 216 sites and two walls, and is 24 Å long. Its vectors are held at the clean cell's, midway through a step. The defect repeats every 9.3 Å along the wall, one to 93 Å², and every energy is for that area. One wall was put at 4 places, 2.7 Å apart. At each, the defect began on its own site, wherever the switching had carried that, and its diffusion wasn't searched. Deep in a domain the defect lies 7.2 Å or more from either wall. Each time DFT relaxed it, the learned potential PET-MAD then relaxed 11 shaken copies, and DFT tried the lowest other forms that it found, and those from the wall's other places, if any. A wall's stated distance leaves out any slide or lean of under a fifth of a step. At its lowest place, the host's moves and any empty site count from a clean cell whose wall lies only about there, which can shift them by 0.1 Å or more. A climbing elastic band joins each place to the next. It began on the clean wall's path, and on another too where PET-MAD found a lower one from other orders of the moving rows. The wall was held flat, so that all the rows of atoms in one plane reverse together, and PET-MAD proposed the band's steps. A wall that moves row by row meets lower barriers. The values in r²SCAN, PBEsol, LDA and HSE06 are single points on the main method's structures, stretched to each one's own lattice, which tend to agree better than separate relaxations would. Our DFT code's energies are on a shifted 2×2×1 k-mesh, at a cutoff of 540 eV (510 in HSE06). Its search for lower electronic states was on for each of those points, and the defect's were spin-polarised.", "numerical_checks": "For 55 cases in AlN, GaN and ZnO, a cell of 1.5 or 2 times the area, with longer columns, changed 54 bindings by 0.012 eV on average (7% of their mean size, and 0.15 eV at most, though some under 0.04 eV rose by half or more), and one by 0.22 eV, or 46% (GaN's N vacancy with a charge of +3, which took another form in the wider cell). But the barrier through the defect, less the clean wall's, fell in 46 of the 47 that have one, on average by about 100% of its mean size, and in nine enough to change its sign. For three defects in PbTiO₃, at 2.25 times the area, those two changes were 27% and 87%. For six at HfO₂'s Pbca wall, at twice the area, they were 7% and 104%, and for a charged vacancy the second changed sign. At another of HfO₂'s (010) walls three bindings fell by 8 to 38%, most for a charged vacancy that had held the wall partway through a step. So barriers, and such bindings, hold only for the cell that is named. Other walls of fluorites, and the niobates, hadn't been compared so. In 16 cases VASP's bindings on the same structures differed by 4% on average. Three times as many shaken copies changed none of 15 defects in AlN, HfO₂ and PbTiO₃ by over 1 meV, but shakes can miss a lower form altogether. Only fluorites can have had such starts, and the method says if they did. ", "series": ["The 180° wall on (10-10), the zigzag inversion boundary IDB*, in AlN, on its own relaxed lattice, with a defect at (0.333, 0.667, 0) of the non-polar parent's cell, in a supercell of 216 sites, changing the defect"], "lab_check": "No measured barrier or binding energy was found, nor any directly measured wall energy, so those are unchecked. The main method met five of six marks on walls' structure and gap, which were set beforehand. At GaN's (10-10) wall one domain's Ga layers lie 7.5 pm along c from the other's N layers, against a measured 8 ± 1 (7% less), and the wall expands by 4.7 pm, against 0 ± 4, which is the miss (1.7% of the planes' spacing; Labat et al., doi:10.1021/acsnano.5b03857). That plane is lower than (11-20), as is seen. The gap there is unchanged within 0.4%, where luminescence suggests a fall of 0.55% (arXiv:1607.04036). That met its mark only barely, so small changes of a gap shouldn't be trusted. In GaN with 31% Sc, the steps between facing columns are 2% larger for the metals, and 15% smaller for N, than those imaged in a film that its authors modelled at that share (arXiv:2312.08645).", "doubts": ["Some of these results are doubtful; see the notes after them."], "frame": "The wall lies in the xy plane, with the domain A above it and B below, and a step moves it upwards, so that B grows. From the non-polar parent, A's cations are shifted against its anions towards +x, and B's towards −x, and at a 90° wall both towards +z as well. A row is a line of atoms along x.", "meanings": "The binding energy is how far the lowest of the wall's places lies below the defect deep in the domain that it prefers. It's about zero or negative for a defect that repels the wall. The highest climb is the largest rise from any place to a later one as the wall passes, where steps beyond those calculated are taken to have the clean barrier.", "binding_energy_eV": {"r²SCAN+rVV10": 0.236, "r²SCAN": 0.233, "PBEsol": 0.242, "LDA": 0.253, "HSE06": 0.241}, "energy_deep_in_B_less_that_deep_in_A_eV": {"r²SCAN+rVV10": 0.0, "r²SCAN": 0.0, "PBEsol": 0.0, "LDA": 0.0, "HSE06": 0.0}, "clean_wall's_barrier_eV": {"r²SCAN+rVV10": 3.109, "r²SCAN": 3.11, "PBEsol": 2.868, "LDA": 2.976, "HSE06": 3.071}, "barrier_of_the_step_through_the_defect_upwards_and_downwards_eV": {"r²SCAN+rVV10": [3.084, 2.813], "r²SCAN": [3.093, 2.824], "PBEsol": [2.832, 2.577], "LDA": [2.93, 2.665], "HSE06": [3.065, 2.796]}, "highest_climb_to_pass_the_defect_upwards_and_downwards_eV": {"r²SCAN+rVV10": [3.378, 3.38], "r²SCAN": [3.376, 3.377], "PBEsol": [3.129, 3.135], "LDA": [3.247, 3.255], "HSE06": [3.337, 3.342]}, "agreement": "The methods agree on the sign of the defect's binding energy to the wall, and span 8% of the largest value. The methods agree on the sign of the barrier of the step through the defect, as the mean of its two directions, less the clean wall's, and span 22% of the largest value. The methods agree on the sign of the highest climb to pass the defect, in the harder direction, less the clean wall's barrier, and span 4% of the largest value.", "as_the_wall_passes": {"states": ["defect deep in A", "wall 3.6 Å below the defect", "top of band 1", "wall 0.9 Å below the defect", "top of band 2", "wall 1.8 Å above the defect", "top of band 3", "wall 4.5 Å above the defect", "defect deep in B"], "energies_eV": {"r²SCAN+rVV10": [0.0, -0.009, 3.144, -0.236, 2.849, 0.036, 3.142, 0.005, 0.0], "r²SCAN": [0.0, -0.01, 3.144, -0.233, 2.86, 0.035, 3.142, 0.005, 0.0], "PBEsol": [0.0, -0.002, 2.893, -0.243, 2.59, 0.013, 2.887, 0.005, 0.0], "LDA": [0.0, -0.003, 3.002, -0.253, 2.677, 0.012, 2.994, 0.005, 0.0], "HSE06": [0.0, -0.009, 3.101, -0.241, 2.825, 0.028, 3.096, 0.005, 0.0]}}, "in_r²SCAN+rVV10": {"clean_wall_energy_mJ_per_m2": 257, "single_domain": {"lattice_Å": {"a": 3.104, "c": 4.973}, "change_of_polarisation_as_the_wall_passes_by_Berry_phases_µC_per_cm2": 269.7}, "deep_in_A": {"Cr in place of Al": {"distances_to_the_nearest_counter_ions_Å": [1.95, 1.96, 1.97, 1.98, 2.96], "Bader_charge": 1.59, "moment_µB": 2.6}, "furthest_move_of_a_host_atom": "N, by 0.12 Å"}, "deep_in_B": {"Cr in place of Al": {"distances_to_the_nearest_counter_ions_Å": [1.95, 1.96, 1.97, 1.98, 2.96], "Bader_charge": 1.59, "moment_µB": 2.6}, "furthest_move_of_a_host_atom": "N, by 0.12 Å"}, "at_the_lowest_of_the_wall's_places": {"Cr in place of Al": {"distances_to_the_nearest_counter_ions_Å": [1.95, 1.96, 1.96, 2.0, 2.88], "Bader_charge": 1.58, "moment_µB": 2.61}, "furthest_move_of_a_host_atom": "N, by 0.15 Å"}}, "from_the_last_filled_level_to_the_first_empty_one_on_the_k-mesh_deep_in_A_deep_in_B_and_at_the_lowest_place_eV": {"r²SCAN+rVV10": [1.01, 1.01, 1.23], "HSE06": [2.55, 2.55, 2.81], "with_the_walls_and_no_defect": {"r²SCAN+rVV10": 5.5, "HSE06": 6.26}}, "structure_in_r²SCAN+rVV10": {"about": "The atoms within 3.9 Å of the defect at the lowest of the wall's places, in Å from it.", "atoms": ["Cr 0.000 0.000 0.000", "N 0.069 -0.001 -1.947", "N -0.488 -1.607 1.008", "N -0.488 1.606 1.010", "N 2.003 0.000 0.032", "Al 1.953 -0.001 -1.846", "N -2.879 0.000 0.059", "Al -2.362 1.569 0.957", "Al -2.362 -1.570 0.957", "Al 0.119 3.107 0.078", "Al 0.119 -3.108 0.078", "Al 2.594 1.544 0.928", "Al 2.594 -1.545 0.928", "Al 0.131 -1.552 2.763", "Al 0.131 1.552 2.763", "Al -0.556 1.568 -2.713", "Al -0.556 -1.570 -2.713", "Al -3.018 -0.001 -1.826", "N 0.022 3.099 -1.808", "N 0.022 -3.101 -1.808", "N -0.469 0.000 3.646", "N 2.037 3.104 0.066", "N 2.037 -3.105 0.065", "N 2.026 1.550 2.734", "N 2.026 -1.550 2.734"]}, "notes_on_the_results": {"doubts": ["In LDA the filled and empty levels of one structure lie only 0.08 eV apart, so its charges may not be where they are named."]}, "run_times": ["r²SCAN+rVV10 relaxation of the unit cell in our DFT code, with starts or steps proposed by the learned potential PET-MAD, and its Berry phases (4 atoms): 26 s on 8 vCPUs (AMD EPYC).", "r²SCAN+rVV10 relaxations and elastic bands of a clean wall in our DFT code, with starts or steps proposed by the learned potential PET-MAD (36 atoms): 259 s on 8 vCPUs (AMD EPYC).", "r²SCAN+rVV10 single points in our DFT code, with a search for lower electronic states (36 atoms): 39 s on 8 vCPUs (AMD EPYC).", "r²SCAN+rVV10 relaxations and elastic bands of the clean wall in the defect's cell, in our DFT code, with starts or steps proposed by the learned potential PET-MAD (216 atoms): 725 s on 32 vCPUs (AMD EPYC).", "r²SCAN+rVV10 relaxations of the defect with the wall at one place, in our DFT code, with starts or steps proposed by the learned potential PET-MAD, 6 runs (216 atoms): 186 to 420 s each on 16 vCPUs (AMD EPYC).", "r²SCAN+rVV10 relaxations in our DFT code, where the defect's forms at the wall's places differed, from each other's: 6 s on 16 vCPUs (AMD EPYC).", "r²SCAN+rVV10 elastic bands of one step of the wall, in our DFT code, with starts or steps proposed by the learned potential PET-MAD, 3 runs (216 atoms): 1,799 to 3,275 s each on 16 vCPUs (AMD EPYC).", "r²SCAN+rVV10 single points in our DFT code, with a search for lower electronic states, 2 runs (216 atoms): 151 to 3,442 s each on 16 vCPUs (AMD EPYC).", "r²SCAN relaxation of the unit cell in our DFT code, with starts or steps proposed by the learned potential PET-MAD, and its Berry phases (4 atoms): 22 s on 8 vCPUs (AMD EPYC).", "r²SCAN single points in our DFT code, with a search for lower electronic states, 2 runs (216 atoms): 135 to 3,697 s each on 16 vCPUs (AMD EPYC).", "PBEsol relaxation of the unit cell in our DFT code, with starts or steps proposed by the learned potential PET-MAD, and its Berry phases (4 atoms): 20 s on 8 vCPUs (AMD EPYC).", "PBEsol single points in our DFT code, with a search for lower electronic states, 2 runs (216 atoms): 72 to 2,229 s each on 16 vCPUs (AMD EPYC).", "LDA relaxation of the unit cell in our DFT code, with starts or steps proposed by the learned potential PET-MAD, and its Berry phases (4 atoms): 17 s on 8 vCPUs (AMD EPYC).", "LDA single points in our DFT code, with a search for lower electronic states, 2 runs (216 atoms): 82 to 1,819 s each on 16 vCPUs (AMD EPYC).", "HSE06 relaxation of the unit cell in our DFT code, with starts or steps proposed by the learned potential PET-MAD (4 atoms): 19 s on 8 vCPUs (AMD EPYC).", "HSE06 single points in our DFT code, with a search for lower electronic states, 2 runs (216 atoms): 58 to 476 s each on one H200."]}